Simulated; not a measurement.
{"formula": "ZrGeTe4", "space_group": "Cmc2_1", "property": "relaxed structure and ground state", "method": {"name": "r²SCANh", "program": "dft", "in_general": "The crystal is relaxed with density functional theory in a plane-wave PAW code, using r²SCANh, a hybrid of r²SCAN with a tenth of exact exchange, with spin. DFT starts from a learned potential's guess (PET-MAD or PET-OMat) where that lies near the starting structure, and from the starting structure too where the guess goes far. A few collinear magnetic orders are tried wherever a moment survives, and the relaxation keeps the starting symmetry unless such an order lowers it. All this is at 0 K, for perfectly ordered crystals, without zero-point energy, spin–orbit coupling, a Hubbard U or long-range dispersion forces. Here r²SCAN relaxes each crystal first and searches its magnetic orders. r²SCANh then relaxes it again on a coarser k-mesh, and its energy is corrected to the usual mesh by the change that r²SCAN shows between the two. That leaves an error of about 2 meV per atom in an insulator, and up to 20 in a metal. Where both functionals give a crystal no moments and a gap of over 0.15 eV, and r²SCAN shows that the coarser mesh displaces its structure, that is corrected in the same way.", "caveats": ["Spin–orbit coupling, which is left out, may narrow this gap. In our tests on 257 tellurides, pooled over methods from PBE and r²SCAN to hybrids and G₀W₀, it took 0.2 eV off the gap in the median, and up to 0.6."]}, "values": {"volume_Å3_per_atom": 31.37, "density_g_per_cm3": 5.95, "formation_energy_eV_per_atom": -0.633, "band_gap_eV": 1.01, "least_direct_gap_eV": 1.09, "magnetic_order": "none"}, "structure": {"cell": {"a": 4.025, "b": 16.805, "c": 11.13}, "sites": [["Zr", "4a", 0, 0.1561, 0], ["Ge", "4a", 0, 0.2712, 0.1917], ["Te", "4a", 0, 0.1256, 0.7262], ["Te", "4a", 0, 0.224, 0.4225], ["Te", "4a", 0, 0.3957, 0.6835], ["Te", "4a", 0, 0.4729, 0.469]], "relaxed_in": "r²SCANh", "starting_structure": "a measured one from the Crystallography Open Database", "before_relaxation": {"space_group": "Cmc2_1", "cell": {"a": 3.979, "b": 15.93, "c": 10.996}, "sites": [["Zr", "4a", 0, 0.1516, 0], ["Ge", "4a", 0, 0.2722, 0.1904], ["Te", "4a", 0, 0.1187, 0.7267], ["Te", "4a", 0, 0.221, 0.4236], ["Te", "4a", 0, 0.4, 0.6875], ["Te", "4a", 0, 0.4846, 0.4709]]}}, "measured": ["Measured at 150 K: a = 3.979 Å, b = 15.930 Å and c = 10.996 Å (Lee et al., Acta Crystallographica E, 2007; COD 2215468). The relaxed volume is 8.0% larger. In the measured cell, the relaxed fractional coordinates put every atom within 0.19 Å of its measured place."], "notes_on_the_results": {"notes": ["Relaxed ZrGeTe₄: space group Cmc2_1, 12 atoms in the primitive cell, 31.37 Å³ per atom, 5.95 g/cm³", "Neighbours: Zr has 1 Ge at 2.88 Å and 7 Te (4 at 2.98, 2 at 3.00 and 1 at 3.09 Å). Ge has 5 Te (2 at 2.68, 1 at 2.69 and 2 at 3.45 Å) and 1 Zr at 2.88 Å [2 more Te at 3.61 Å]. Te1 has 2 Ge at 2.68 Å (97° apart) and 1 Zr at 3.09 Å. Te2 has 1 Ge at 2.69 Å and 2 Zr at 2.98 Å. Te3 has 1 Te at 2.72 Å, 2 Zr at 3.00 Å and 2 Ge at 3.45 Å. Te4 has 1 Te at 2.72 Å and 2 Zr at 2.98 Å.", "The strongest bonds, judged by their lengths, form layers, and the shortest contact between those is Te–Te at 3.87 Å.", "DFT ends in this structure both from the starting structure and from a learned potential's guess. Those two relaxations were in r²SCAN, from whose result r²SCANh went on.", "Formation energy: −0.633 eV per atom, from ω-Zr (space group P6/mmm; r²SCANh puts this form 13 meV per atom lower than hcp Zr), Ge (space group Fd-3m) and trigonal Te (space group P3_121).", "Magnetism: no moments.", "r²SCAN had relaxed the crystal to 31.45 Å³ per atom.", "Band gap (r²SCANh): 1.01 eV, indirect, from the zone-boundary point k = (0, 1, 0) to the zone-boundary point k = (0, 0, 0.5). The least direct gap is 1.09 eV, at the zone-boundary point k = (0, 1, 0). Spin–orbit coupling, which is left out, may narrow this gap. In our tests on 257 tellurides, pooled over methods from PBE and r²SCAN to hybrids and G₀W₀, it took 0.2 eV off the gap in the median, and up to 0.6. On this structure r²SCAN's gap is 0.60 eV, and its least direct gap is 0.71 eV. Here k is in the reciprocal axes of the conventional cell."]}, "run_times": {"this_calculation": ["r²SCAN single point, 6 runs (12 atoms): from 17 s (24 k-points) to 52 s (160 k-points) on 4 vCPUs, summing to 2.9 min.", "r²SCAN relaxation, 2 runs (12 atoms): 10 s (120 k-points, 2 steps) and 22 s (81 k-points, 8 steps) on 16 vCPUs (AMD EPYC).", "r²SCAN relaxation, 2 runs (12 atoms): 15 s (24 k-points, 4 steps) and 22 s (48 k-points, 6 steps) on 4 vCPUs (AMD EPYC).", "r²SCANh relaxation (12 atoms, 24 k-points, 6 steps): 1.7 min on 16 vCPUs (AMD EPYC).", "r²SCAN single point with band energies (12 atoms, 81 k-points, bands at 71 k-points): 17 s on 16 vCPUs (AMD EPYC).", "r²SCAN single point with band energies (12 atoms, 81 k-points, bands at 8 k-points): 27 s on 4 vCPUs (Intel Xeon).", "r²SCANh single point (12 atoms, 60 k-points): 18 s on 32 vCPUs (AMD EPYC).", "r²SCANh single point with band energies (12 atoms, 60 k-points, bands at 2 k-points): 30 s on 32 vCPUs (AMD EPYC).", "Together these used 81 vCPU-minutes."]}}